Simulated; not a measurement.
{"material": "amorphous Ca₀.₅Si₀.₅O₁.₂₉N₀.₁₄ on 4H-SiC", "family": "amorphous insulators on GaN and silicon carbide", "design": {"channel": "4H-SiC", "host": "Si", "guest": "Ca", "share": 0.5, "nitrogen": 0.1}, "what": "band alignment of amorphous Ca₀.₅Si₀.₅O₁.₂₉N₀.₁₄ on 4H-SiC(0001)", "method": "The line-up is the mean of 10 stacks in r²SCAN, and the insulator's edges are the median of 6 vibrating cells in dielectric-dependent PBE0. All were quenched with the learned potential PET-MAD. The channel's edges are HSE06's, with spin–orbit coupling. The code is our DFT code, but for the channel's lattice and spin–orbit shift and the permittivity, which are VASP's. The interfaces are abrupt, with no interlayer. A stack has a gap if r²SCAN gives it over 0.3 eV at its one k-point. The others are averaged in, and the barriers are unsound if they are the majority. The optical permittivity is from r²SCAN in VASP.", "check_against_measurements": {"summary": "Barriers for holes were compared with 18 photoemission values from three groups, mostly of simple oxides on GaN. A change of insulator within one group's values was 0.63 eV off, against 1.03 eV for predicting no change, but among the metal oxides alone it was hardly better than predicting no change. Barriers for electrons failed the same check (1.6 eV off, no better than no change), and oxynitrides, the interface's own dipole and the other properties are unchecked.", "properties": {"barrier for holes": {"bar": "missed, with an error in a change of 0.63 eV, where 0.5 was allowed and predicting no change gives 1.03", "least_change_taken_as_resolved": "0.65 eV"}}, "failed": {"barrier for electrons": "an error in a change of 1.63 eV, against a bar of 0.50 and 1.60 for predicting no change"}}, "known_limit": "Against 12 measured cases on GaN and SiC, ten of this method's conduction edges were within about 0.8 eV, as often high as low. MgO's was about 3 eV too low, and that of an oxide of Al and Ti 1.5 eV too high. So a change in the barrier for electrons between insulators was no better than predicting none.", "caveats": ["By our own rule, a cell is partly crystallised if its cations' strongest Bragg peak is over half a perfect crystal's. Glassy ones have 0.15 to 0.4 of it, and some lie between.", "The hybrid's gaps of these glasses can miss those of real films by about 2 eV either way. Silica's is 9.9 eV against a measured 8.9 (Afanas'ev and Stesmans, 2000), and MgO's barriers on GaN are 2.3 eV for holes and 0.1 for electrons, against a measured 1.2 and 2.8 (Supardan and colleagues, 2019)."], "against_photoemission": "This very pair wasn't compared. In the check's SiO₂ on 4H-SiC, the insulator's conduction edge over the channel's valence edge is 0.13 eV above one group's measured value, and the barrier for holes is 0.88 eV above one group's measured value. Nitrogen moves the valence edge, and this design may miss by another amount.", "percent_of_stacks_with_a_gap": 90.0, "channel_gap_ev": 3.137, "values": {"electron_barrier_ev": 1.475, "hole_barrier_ev": 2.078, "insulator_gap_ev": 6.689, "density_g_cm3": 2.629, "optical_permittivity": 2.641}, "standard_errors_of_sampling": {"electron_barrier_ev": 0.178, "hole_barrier_ev": 0.257, "insulator_gap_ev": 0.175, "density_g_cm3": 0.046, "optical_permittivity": 0.03}, "partly_crystallised_but_counted_with_the_rest": {"stacks": "0 of 10", "cells_of_the_glass": "0 of 6"}, "definitions": "The barrier for holes is the channel's valence edge less the insulator's, and that for electrons is the insulator's conduction edge less the channel's. By our own rule, the glass's valence edge passes over one filled level for every 20 anions, which in oxides usually puts it 0.2 to 0.7 eV under the highest, and with nitrogen can put it further. Its conduction edge passes over up to as many empty levels that are spread over fewer than ten atoms.", "run_times": ["r²SCAN and HSE06 on the channel's crystal in our DFT code (8 atoms): 8 s on 16 vCPUs (Intel Xeon).", "melt, quench and vibrations of the glass with PET-MAD, 6 runs (117 atoms): 1,883 to 2,246 s each on 4 vCPUs (AMD EPYC).", "r²SCAN relaxation of the glass in our DFT code, 6 runs (117 atoms): 267 to 986 s each on 16 vCPUs (Intel Xeon).", "levels of the glass in our DFT code, once with HSE06 and twice with dielectric-dependent PBE0, 6 runs (117 atoms): 389 to 621 s each on 16 vCPUs (Intel Xeon).", "melt and quench of the insulator on the channel with PET-MAD, 10 runs (291 atoms): 505 to 1,709 s each on 16 vCPUs (AMD EPYC, Intel Xeon).", "r²SCAN relaxation of the stack in our DFT code, 10 runs (387 atoms): 194 to 575 s each on 16 vCPUs (Intel Xeon)."]}